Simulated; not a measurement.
{"formula": "C2H6Cl3O2Ta", "space_group": "P-1", "property": "spin–orbit splittings at the band edges", "method": {"name": "r²SCAN with spin–orbit coupling", "program": "dft", "known_error": "In our tests on 11 semiconductors with no atom heavier than tellurium, r²SCAN's split-off energies were typically 5% under the measured ones (in Carrier and Wei, arXiv:cond-mat/0403409), while its gaps are usually too narrow, and its spin splittings have had only one test against measurement (Sakano et al., arXiv:1205.3005)."}, "notes": ["The bands, and so the gap, were made self-consistent with spin–orbit coupling, with no atom moved.", "The crystal has an inversion, which with time reversal keeps every level twofold, so no band's spins are split.", "Coordinates of k are in the reciprocal axes of the conventional cell.", "The remaining notes are on the crystal's structure and ground state.", "In a crystal of molecules, the gap in r²SCAN+rVV10 was typically 35 to 45% narrower than by G₀W₀ in our tests."], "structure": {"cell": {"a": 8.13, "b": 8.972, "c": 10.435, "alpha": 76.77, "beta": 89.62, "gamma": 84.45}, "sites": [["Ta", "2i", 0.0462, 0.3034, 0.0297], ["Ta", "2i", 0.4422, 0.6938, 0.4482], ["H", "2i", 0.0399, 0.4033, 0.3166], ["H", "2i", 0.0049, 0.8769, 0.6253], ["H", "2i", 0.0881, 0.9612, 0.3185], ["H", "2i", 0.1, 0.4277, 0.7268], ["H", "2i", 0.1641, 0.6079, 0.7418], ["H", "2i", 0.2148, 0.0947, 0.3628], ["H", "2i", 0.3254, 0.4051, 0.2823], ["H", "2i", 0.3983, 0.0785, 0.8331], ["H", "2i", 0.3837, 0.5894, 0.2016], ["H", "2i", 0.4067, 0.9136, 0.0897], ["H", "2i", 0.4278, 0.0526, 0.1854], ["H", "2i", 0.4745, 0.5777, 0.7881], ["C", "2i", 0.0606, 0.5376, 0.7499], ["C", "2i", 0.0969, 0.0815, 0.3191], ["C", "2i", 0.4275, 0.477, 0.2618], ["C", "2i", 0.4673, 0.9362, 0.1754], ["O", "2i", 0.0012, 0.5116, 0.8839], ["O", "2i", 0.0862, 0.1687, 0.188], ["O", "2i", 0.4206, 0.8305, 0.2888], ["O", "2i", 0.4926, 0.494, 0.3861], ["Cl", "2i", 0.0631, 0.1521, 0.875], ["Cl", "2i", 0.162, 0.6475, 0.448], ["Cl", "2i", 0.24, 0.7254, 0.9568], ["Cl", "2i", 0.2756, 0.2644, 0.5512], ["Cl", "2i", 0.3284, 0.339, -0.0009], ["Cl", "2i", 0.3819, 0.85, 0.5966]], "relaxed_in": "r²SCAN+rVV10", "starting_structure": "a measured one from the Crystallography Open Database"}, "values": {"r²SCAN_gap_without_the_coupling_eV": 3.54, "r²SCAN_gap_with_the_coupling_eV": 3.51, "valence_top_at": "zone-boundary point k = (0, 0.5, 0)", "conduction_bottom_at": "zone-boundary point k = (0.5, 0, 0)", "valence_spin_splitting_meV": 0, "valence_spin_splitting_coefficient_α_eV_Å": 0, "conduction_spin_splitting_meV": 0, "conduction_spin_splitting_coefficient_α_eV_Å": 0}, "ground_state": {"method": "r²SCAN+rVV10", "program": "dft", "energy_above_hull_meV_per_atom": 103, "magnetic_order": "none"}, "notes_on_the_results": {"notes": ["Without the coupling, neither edge is a threefold level that lies clear of the other bands, so no split-off energy is given."]}, "run_times": {"this_property": ["r²SCAN single point, 2 runs (56 atoms): 13 s (18 k-points) and 45 s (60 k-points) on 16 vCPUs (Intel Xeon).", "r²SCAN single point with band energies, 3 runs (56 atoms, 18 k-points): from 16 s (bands at 75 k-points) to 66 s (bands at 95 k-points) on 16 vCPUs, summing to 1.7 min.", "r²SCAN+SOC single point with band energies (56 atoms, 18 k-points, with a search for the band edges over many further k-points): 58 s on 16 vCPUs (Intel Xeon).", "Together these used 58 vCPU-minutes."]}}